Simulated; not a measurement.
{"formula": "Y4Ti3GeO14", "space_group": "R-3m", "property": "point defect", "of": {"defect": "Zr on Y's site", "site": ["Y", "3a", 0, 0, 0]}, "method": {"name": "r²SCAN supercell at one k-point, searched from several starting structures in PBEsol, corrected for its size, and set against HSE06's band edges", "program": "VASP 6.6.1, with our DFT code for the band edges and the permittivity, and pydefect 0.10.1 for the correction"}, "notes": ["Charges from +1 to −1 were calculated, in a supercell of 88 atoms whose images lie 10.1 Å apart. There, at one mean-value k-point, away from Γ, VASP relaxed twelve defect structures with PBEsol, and then, with r²SCAN, the best at each charge that the defect held. A relaxation stops, often at its first step in the second functional, once it is predicted to gain under 4 meV more in the first or 8 meV in the second, and that gain is counted. One that runs out of steps may have up to 50 meV left. The size correction (after Kumagai and Oba) uses a static permittivity of 42 to 103 by axis. Of two sites it is on the one that is lowest at a charge of +1, by 0.05 eV in PBEsol. Its other charges were started only there, and on another site its levels may differ.", "Only the nearest neighbours are listed, so longer bonds may be left out. In such a compound of Ti, HSE06's gap may be too wide as well as too narrow, and the levels' depths err with it. The edges' error also passes into the formation energies of charged states, and of those with a shallow or localised carrier.", "The remaining notes are on the crystal's structure and ground state.", "In a wide-gap oxide of Ti, V, Nb, Ta, Mo or W, the gap in r²SCAN is typically 0 to 15% below the measured edge of absorption, by our tests."], "caution": "Some of these results are doubtful; see the notes after them.", "values": {"host_band_gap_eV": 4.49, "stable_charges": [1], "further_charges_may_be_stable": true, "transition_levels": [], "formation_energy_with_fermi_level_at_valence_band_top_eV": {"+1": -2.37}, "formation_energy_with_fermi_level_in_mid_gap_eV": -0.12, "growth_for_these_energies": {"favours_the_defect": "most", "chemical_potentials_from_elements_at_0_K_eV": {"Zr": -5.64, "Y": -5.92}, "in_equilibrium_with": ["the phases into which the crystal would decompose, in its place", "elemental Ge", "solid Y₂Ge₂O₇ from the Materials Project", "solid Y₂Ti₂O₇ (structure by analogy)", "solid ZrO₂ from the Materials Project", "solid Zr₂TiGeO₈ from our own calculations"]}}, "structure": {"cell": {"a": 7.116, "c": 17.373}, "sites": [["Y", "3a", 0, 0, 0], ["Y", "9d", 0.5, 0, 0.5], ["Ti", "9e", 0.5, 0, 0], ["Ge", "3b", 0, 0, 0.5], ["O", "6c", 0, 0, 0.1255], ["O", "18h", 0.132, 0.868, 0.4435], ["O", "18h", 0.1362, 0.8638, 0.6949]], "relaxed_in": "r²SCAN", "starting_structure": "a guess, made by putting other elements into another crystal's structure, and relaxing or resizing it with learned potentials"}, "ground_state": {"method": "r²SCAN", "program": "our DFT code", "energy_above_hull_meV_per_atom": 6, "magnetic_order": "none"}, "notes_on_the_results": {"notes": ["Aligned by the mean electrostatic potential, HSE06's valence-band top lies 0.73 eV below r²SCAN's, and its conduction-band bottom 0.54 eV above r²SCAN's, whose gap is 3.22 eV with the supercell's settings. Unless it is said below, a deep level stays put while those edges move, so its depth changes by that edge's shift.", "It isn't known whether the defect can turn negative.", "At a charge of +1, it has 6 O at 2.05 to 2.47 Å, where Y had 8 O at 2.18 to 2.48 Å (of which 2 O are now 2.89 to 3.08 Å away), and lies 0.4 Å off the site. At a charge of 0 the defect has the localised electron. 82% of its orbital is on one Ti. The Ti's 6 bonds to O, of 1.89 to 2.04 Å, lengthen by between 0.03 and 0.14 Å. Farther out, one Zr at 3.33 Å moves most, by 0.72 Å.", "These energies put the crystal 6 meV per atom above its competing phases of other formulas, which is within the functional's error, so it is taken as level with them, which narrows the chemical potentials' range or fixes them.", "The following capture's numbers are only for information, and aren't settled, since the energy of one of its two charges isn't. At a charge of 0 the defect can capture a hole from the valence-band top, which frees 3.81 eV. The atoms then move, by 8.6 amu^½ Å in mass-weighted distance, and give 0.87 eV to phonons, so the emission peaks at 2.94 eV. Of that relaxation, 0.33 eV is the correction for the cell's size, mostly for the ions' polarisation beyond it. The motion and its forces are only those within the cell. By the forces that set off that motion, the phonons' mean energy is 73 meV, and so the Huang–Rhys factor is 12. That makes the band 0.59 eV wide at half its height in the cold, and 0.63 eV at 300 K. The two states' parabolas cross 2.5 eV up, which is the classical barrier to capture without light. Any error in HSE06's gap passes into these energies.", "Where Zr has a partly filled d or f shell, its levels are less sure, since r²SCAN misplaces such a shell. At a charge of −1 the extra electrons spread widely from each of the search's usual starting structures that settled in PBEsol, whose conduction band lies too low. So four distorted starting structures were relaxed again at a k-point where that band lies 0.09 eV higher. None gave a settled structure with those electrons localised in the gap. A DX centre isn't ruled out.", "An electron traps itself beside it by 0.68 eV, and in the perfect crystal by 0.56 eV, so the defect hardly binds it, and the energy and levels at a charge of 0 aren't counted.", "These numbers aren't settled, and are only for information. With the Fermi level at the valence-band top, the formation energy came out at 1.44 eV at a charge of 0. A localised carrier's energy is from an orbital of the distorted cell without it, and moves with its band edge from r²SCAN to HSE06. Counted from the valence-band top, the runs put the level (+1/0) at 3.81 eV.", "O₂ is taken as no richer than at 1000 K and 1 bar, and all else is at 0 K. With the Fermi level less than 2.37 eV above the valence-band top its energy is below zero, so it would form until it had pushed the Fermi level back."], "on_the_method": {"known_error": "Twenty donors' levels were 0.15 eV from measured ones on average, but the seven deeper than 0.1 eV were 0.4 off and the worst 1.4; formation energies were 0.5 eV off for Schottky and Frenkel pairs, nearly all in halides, and a like calculation of neutral oxygen vacancies was 0.8 eV off."}}, "run_times": {"this_property": ["Our DFT code, r²SCAN single point (22 atoms, 50 k-points): 5 s on 4 vCPUs (AMD EPYC).", "Our DFT code, HSE06 single point with band energies (22 atoms, 3×3×3 k-mesh, bands at 2 k-points): 47 s on 16 vCPUs (AMD EPYC).", "Our DFT code, r²SCAN single point with band energies (22 atoms, 4×4×4 k-mesh, bands at 4 k-points): 7 s on 4 vCPUs (AMD EPYC).", "Our DFT code, r²SCAN DFPT Γ-point phonons, permittivity and Born charges with their ground state (22 atoms, 50 k-points, further k-points of its own for the field's response): 40 s on 16 vCPUs (AMD EPYC).", "pydefect, finite-size charge corrections, 22 runs: 2 to 7 s each on 4 vCPUs, summing to 73 s.", "Its runs, timed or not, include those on the perfect crystal, and any on an element, but not those behind its hull of competing phases."]}}